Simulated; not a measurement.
{"formula": "PbHfO3", "space_group": "Pbam", "property": "relaxed structure and ground state", "method": {"name": "vdW-DF3-opt2", "program": "VASP 6.6.1", "in_general": "The crystal is relaxed with density functional theory in VASP, a plane-wave PAW code, using vdW-DF3-opt2, a nonlocal van der Waals functional, with spin. DFT starts from a learned potential's guess (PET-MAD or PET-OMat) where that lies near the starting structure, and from the starting structure too where the guess goes far. A few collinear magnetic orders are tried wherever a moment survives, and the relaxation keeps the starting symmetry unless such an order lowers it. All this is at 0 K, for perfectly ordered crystals, without zero-point energy, spin–orbit coupling or a Hubbard U. VASP gives the energies, forces and stresses, and our own optimiser moves the atoms and the cell, with the stress corrected for the finite cutoff.", "caveats": ["Spin–orbit coupling, which is left out, may narrow this gap. In our tests on 186 insulators with lead, pooled over methods from PBE and r²SCAN to hybrids and G₀W₀, it took 0.3 eV off the gap in the median, and up to 1.4."]}, "structure": {"cell": {"a": 5.852, "b": 11.744, "c": 8.194}, "sites": [["Pb", "4g", 0.216, 0.1285, 0], ["Pb", "4h", 0.2118, 0.1228, 0.5], ["Hf", "8i", 0.2444, 0.3754, 0.2503], ["O", "4e", 0, 0, 0.2945], ["O", "4f", 0, 0.5, 0.2725], ["O", "4g", 0.208, 0.9053, 0], ["O", "4h", 0.2312, 0.8438, 0.5], ["O", "8i", 0.0256, 0.2403, 0.2188]], "relaxed_in": "vdW-DF3-opt2", "starting_structure": "a measured one from the Crystallography Open Database", "before_relaxation": {"space_group": "Pbam", "cell": {"a": 5.84, "b": 11.706, "c": 8.175}, "sites": [["Pb", "4g", 0.2072, 0.1298, 0], ["Pb", "4h", 0.2114, 0.1232, 0.5], ["Hf", "8i", 0.2421, 0.3745, 0.2545], ["O", "4e", 0, 0, 0.2932], ["O", "4f", 0, 0.5, 0.265], ["O", "4g", 0.1996, 0.9017, 0], ["O", "4h", 0.2329, 0.8439, 0.5], ["O", "8i", 0.028, 0.241, 0.219]]}}, "values": {"volume_Å3_per_atom": 14.08, "density_g_per_cm3": 10.23, "formation_energy_eV_per_atom": -2.724, "band_gap_eV": 2.63, "least_direct_gap_eV": 2.65, "magnetic_order": "none"}, "measured": ["Measured at an unlisted temperature: a = 5.840 Å, b = 11.706 Å and c = 8.175 Å (Philosophical Magazine, Part A 79, 847, 1999; COD 1521291). The relaxed volume is 0.8% larger. In the measured cell, the relaxed fractional coordinates put every atom within 0.07 Å of its measured place."], "notes_on_the_results": {"notes": ["Relaxed PbHfO₃: space group Pbam, 40 atoms in the primitive cell, 14.08 Å³ per atom, 10.23 g/cm³", "Neighbours: Pb1 has 6 O (4 at 2.49 to 2.62 and 2 at 2.98 Å) [4 more O at 3.11 to 3.17 Å]. Pb2 has 8 O (2 at 2.54, 2 at 2.62 and 4 at 2.90 Å) [4 more O at 3.28 to 3.36 Å]. Hf has 6 O at 2.05 to 2.15 Å [HfO₆ octahedron, angles 83 to 97°]. O1, O3 and O4 have 2 Hf at 2.08 to 2.12 Å (155 to 160° apart) and 2 Pb at 2.51 to 2.62 Å. O2 has 2 Hf at 2.05 Å (170° apart) and 2 Pb at 2.90 Å. O5 has 2 Hf at 2.06 and 2.15 Å (162° apart) and 3 Pb (1 at 2.49, 1 at 2.90 and 1 at 2.98 Å). The shortest Pb–Hf distance is 3.42 Å and Pb–Pb 3.80 Å.", "Formation energy: −2.724 eV per atom, from fcc Pb (space group Fm-3m), hcp Hf (space group P6_3/mmc) and O₂ molecules.", "Magnetism: no moments survive from a start with parallel spins.", "Band gap (vdW-DF3-opt2): 2.63 eV, indirect, from the zone-boundary point k = (0.5, 0, 0) to Γ. The least direct gap is 2.65 eV, at Γ. Spin–orbit coupling, which is left out, may narrow this gap. In our tests on 186 insulators with lead, pooled over methods from PBE and r²SCAN to hybrids and G₀W₀, it took 0.3 eV off the gap in the median, and up to 1.4. Here k is in the reciprocal axes of the conventional cell."]}, "run_times": {"this_calculation": ["The learned potential PET-MAD, first guess at the structure, which DFT may not use (40 atoms): 22 s on 4 vCPUs (AMD EPYC).", "VASP, vdW-DF3-opt2 single point, 2 runs (40 atoms): 5.9 min (12 k-points, spin-polarised, light settings) and 7.1 min (36 k-points) on 32 vCPUs.", "The learned potential PET-OMat, finite-difference Hessian to precondition DFT's relaxation (40 atoms): 12 s on 4 vCPUs (AMD EPYC).", "VASP, vdW-DF3-opt2 relaxation (40 atoms, 12 k-points, 4 steps): 16 min on 32 vCPUs (AMD EPYC).", "VASP, vdW-DF3-opt2 single point with band energies (40 atoms, 16 k-points, bands at 62 k-points): 22 min on 32 vCPUs (AMD EPYC).", "Together these used 27 vCPU-hours."]}}